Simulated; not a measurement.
{"formula": "Bi2AmO4I", "space_group": "P4/mmm", "property": "relaxed structure and formation energy", "method": {"name": "r²SCAN", "program": "dft", "known_error": "On compounds of Pa to Cm in our tests, with or without rVV10, it missed over 50 measured formation enthalpies by 0.07 to 0.08 eV per atom and 147 volumes by 2.2% on average."}, "notes": ["DFT took every step of the relaxation. No distortion of lower symmetry was looked for, except any that an order of spins or orbitals brings, so the crystal may be unstable against one.", "The values with spin–orbit coupling rest on a further run, with no atom moved and the spins started along c. All the others leave it out. With Pa to Cm we haven't tested the coupling's effect on the formation energy against measurement, and it can differ much between functionals and between programs.", "The hull is built from a list of measured and predicted phases of these elements, in the same method. Most of those were relaxed by a learned potential and then loosely by DFT, which in a few left the potential's cell as it was.", "In our tests the cohesive energies of Th to Cm missed by up to 1 eV per atom.", "Without spin–orbit coupling, which lowers free atoms of Tl, Pb, Bi and Po, the cohesive energy is too high.", "The density takes Am's mass number as 243.", "Our list of phases has no other structure of this formula, so none was compared.", "Nearly all the compounds of Am from which the hull is built are copies of like elements' compounds, so a missing competing phase is likelier than usual.", "A partly filled 5f shell has several states in r²SCAN, and a calculation can end in one that is up to 0.1 eV per atom above the lowest, with another gap and another ranking of the magnetic orders. In our tests against measurement, r²SCAN bound trivalent americium too weakly, by about 0.8 eV for each Am atom, and tetravalent by 0.4. So it can make americium divalent where it really isn't.", "The moments on americium are the spins alone, without the orbital moment. In trivalent americium, the usual kind, the orbital moment cancels the spin, so americium may really have no moment.", "Americium has no stable isotope, so this crystal is radioactive.", "Its gap is called direct or indirect in the zone of the magnetic cell, which is twice as large as the crystal's primitive cell and folds its bands. r²SCAN puts the filled 5f levels of americium too high and the empty ones too low, so the real gap may be much wider than r²SCAN's, as it was by 1.5 to 2 eV in our tests of three dioxides.", "With spin–orbit coupling a gap in r²SCAN is usually too narrow, so it needn't be nearer the real one than the gap without.", "r²SCAN can choose the wrong magnetic order, or give one to a crystal that really has none."], "structure": {"cell": {"a": 3.963, "c": 9.734}, "sites": [["Bi", "2g", 0, 0, 0.2584], ["Am", "1c", 0.5, 0.5, 0], ["O", "4i", 0, 0.5, 0.1489], ["I", "1d", 0.5, 0.5, 0.5]], "relaxed_in": "r²SCAN", "before_relaxation": {"source": "a guess, made by putting other elements into another crystal's structure, with its cell estimated from like compounds, by learned potentials and a fit to DFT's volumes", "space_group": "P4/mmm", "cell": {"a": 3.965, "c": 9.693}, "sites": [["Bi", "2g", 0, 0, 0.2592], ["Am", "1c", 0.5, 0.5, 0], ["O", "4i", 0, 0.5, 0.1472], ["I", "1d", 0.5, 0.5, 0.5]]}}, "values": {"formation_energy_eV_per_atom": -1.898, "energy_above_hull_meV_per_atom": 0, "cohesive_energy_eV_per_atom": 4.33, "band_gap_eV": 0.17, "gap_is_direct": false, "least_direct_gap_eV": 0.2, "density_g_per_cm3": 9.25, "volume_Å3_per_atom": 19.11, "magnetic_order": "antiferromagnetic", "kind_of_order_is_decided_in_this_method": true, "net_moment_μB_per_formula_unit": 0.0, "formation_energy_with_spin_orbit_eV_per_atom": -1.801, "band_gap_with_spin_orbit_eV": 0.0, "dimensions_of_bonding": 3, "is_polar": false, "nearest_neighbours_Å": {"Bi–O": 2.25, "Am–O": 2.46, "Bi–I": 3.66}, "neighbours": {"Bi": "4 O at 2.25 Å and 4 I at 3.66 Å", "Am": "8 O at 2.46 Å [AmO₈ cube]", "O": "2 Bi at 2.25 Å and 2 Am at 2.46 Å", "I": "8 Bi at 3.66 Å"}, "shortest_distances_of_other_pairs_Å": {"Bi–Am": 3.77, "Bi–Bi": 3.96, "Am–Am": 3.96}, "lowest_mixture_of_other_formulas": [{"formula": "Bi4O5I2", "space_group": "P2_1", "share_of_atoms": 0.56, "formation_energy_eV_per_atom": -1.2, "structure_is_from": "the Materials Project"}, {"formula": "Am9O16", "space_group": "P-1", "share_of_atoms": 0.347, "formation_energy_eV_per_atom": -3.191, "structure_is_by_analogy": true}, {"formula": "BiOI", "space_group": "P4/nmm", "share_of_atoms": 0.069, "formation_energy_eV_per_atom": -1.048, "structure_is_from": "the Materials Project"}, {"formula": "Bi", "share_of_atoms": 0.023}], "energy_above_that_mixture_meV_per_atom": -45}, "notes_on_the_results": {"notes": ["Through its 4 O and 4 I, Bi shares faces with 5 Bi, edges with 4 Bi and 4 Am, and corners with 8 Bi. Through its 8 O, Am shares edges with 8 Bi and 4 Am.", "The formation energy is relative to rhombohedral Bi, distorted double hcp Am (antiferromagnetic in r²SCAN, unlike the real metal), O₂ molecules and solid I₂.", "The relaxed crystal is itself among the listed phases, one built by analogy with a form of SmBi₂O₄I.", "With spin–orbit coupling any gap is at most 0.02 eV."]}, "run_times": {"relaxation_and_ground_state": ["r²SCAN single point, 8 runs (spin-polarised): from 23 s (8 atoms, 64 k-points) to 1.9 min (16 atoms, 98 k-points, light settings) on 4 vCPUs (Intel Xeon), summing to 6.8 min.", "r²SCAN single point, 2 runs (16 atoms, spin-polarised, light settings): 20 s (128 k-points) and 22 s (108 k-points) on 16 vCPUs (Intel Xeon).", "r²SCAN relaxation, 4 runs (spin-polarised): from 31 s (8 atoms, 256 k-points, 6 steps) to 2.1 min (16 atoms, 400 k-points, 4 steps) on 16 vCPUs (Intel Xeon), summing to 5.5 min.", "r²SCAN single point with band energies, 2 runs (16 atoms, 400 k-points, spin-polarised): 89 s (bands at 59 k-points) and 94 s (bands at 15 k-points) on 16 vCPUs (Intel Xeon).", "r²SCAN single point with band energies (16 atoms, 75 k-points, bands at 9 k-points, spin-polarised): 2.1 min on 4 vCPUs (Intel Xeon).", "r²SCAN+SOC single point with band energies (16 atoms, 75 k-points, bands at 9 k-points): 2.0 min on 16 vCPUs (Intel Xeon).", "Together these used 3.6 vCPU-hours."]}}